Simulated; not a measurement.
{"formula": "U6CN5", "space_group": "C2/m", "property": "magnetic ground state among collinear orders", "method": {"name": "r²SCAN", "program": "dft", "known_error": "On compounds of Ce, Yb and the actinides in our tests, it told rightly whether a magnet has a net moment or is an antiferromagnet in 29 of 41, and gave moments to 30 of 43 that have no magnetic order. Its competing phases and elements may have used any of our builds. Put on one zero, their energies agreed within 0.13 meV per atom in nine of ten, but about one magnetic run in fifty ended in another state."}, "notes": ["The moments are spins alone, and a site's is that within a sphere whose radius is about 0.4 of its atom's shortest bond.", "A label such as U1 counts that element's sites, in the structure's order.", "The values with spin–orbit coupling rest on a further run, with no atom moved and the spins started along c. All the others leave it out. A small change in an actinide's spin doesn't show that the coupling matters little.", "A partly filled 5f shell has several states in r²SCAN, and a calculation can end in one that is up to 0.1 eV per atom above the lowest, with another gap and another ranking of the magnetic orders. In our tests, r²SCAN's volumes for metals with moments on uranium ran from 4% too small to 7% too large.", "The moments on uranium are the spins alone, without the orbital moment, which opposes the spin and is usually as large or larger. The real moments on uranium, and their order, may be quite different, and in many such metals they vanish.", "DFT can miss strong correlation in the 5f bands of uranium, so the real states at the Fermi level may be quite different.", "r²SCAN can give a metal moments that are too large, or that the real one lacks, and can choose the wrong order."], "caution": "Some of these results are doubtful; see the notes after them.", "values": {"magnetic_order": "antiferromagnetic", "kind_of_order_is_decided_in_this_method": true, "net_moment_μB_per_formula_unit": 0.0, "site_moments_μB": {"U1": [1.48, -1.48], "U2": [1.52, -1.52]}, "with_spin_orbit": {"sizes_of_spin_moments_μB": {"U": 1.33}}, "without_it_on_the_same_k_points": {"sizes_of_spin_moments_μB": {"U": 1.5}}, "list_of_orders": [{"order": "parallel spins", "energy_meV_per_magnetic_atom": 0}, {"order": "spins opposed in all of the U2–U2 pairs at 3.44 Å, all of the U1–U1 pairs at 3.45 Å, 1/3 of the U1–U2 pairs at 3.46 Å, 1/3 of the U2–U2 pairs at 3.46 Å, half of the U1–U2 pairs at 3.49 Å, all of the U1–U1 pairs at 4.87 Å, all of the U1–U2 pairs at 4.89 Å and all of the U2–U2 pairs at 4.90 Å", "energy_meV_per_magnetic_atom": 10.0}, {"order": "the ground state's order (spins opposed in half of the U2–U2 pairs at 3.44 Å, all of the U1–U1 pairs at 3.45 Å, 1/3 of the U1–U2 pairs at 3.46 Å, 2/3 of the U2–U2 pairs at 3.46 Å, half of the U1–U2 pairs at 3.49 Å, all of the U1–U1 pairs at 4.87 Å, all of the U1–U2 pairs at 4.89 Å and all of the U2–U2 pairs at 4.90 Å)", "energy_meV_per_magnetic_atom": 14.1}]}, "structure": {"cell": {"a": 6.182, "b": 10.307, "c": 5.955, "beta": 108.66}, "sites": [["U", "4i", 0.2516, 0, 0.7479], ["U", "8j", 0.249, 0.332, 0.749], ["C", "2a", 0, 0, 0], ["N", "2d", 0, 0.5, 0.5], ["N", "4g", 0, 0.3332, 0], ["N", "4h", 0, 0.1643, 0.5]], "relaxed_in": "r²SCAN", "starting_structure": "a calculated one from the Alexandria database"}, "ground_state": {"method": "r²SCAN", "program": "dft", "energy_above_hull_meV_per_atom": 3}, "notes_on_the_results": {"notes": ["By their coarse meshes of k-points, the list's energies can be several meV off.", "Spins are parallel out to 3.46 Å, and opposed in all of the U2–U2 pairs at 3.52 Å and in all of the U1–U2 pairs at 3.53 Å. The spins form alternating (100) layers, 2.9 Å apart. The pairs that N bridges at over 140° are U–N–U at 4.89 Å (180°) and 4.93 Å (178 to 180°), all opposed.", "This is the lowest state found from 20 collinear starts. The list's distances and energies, per U, are from rougher runs with fewer k-points, on the structure relaxed from parallel spins. With the two compared states relaxed and with the full k-points, this state lies 9.9 meV per U below parallel spins. The list leaves out further states, from +35 up.", "This order ends lower than in the list, after a relaxation that strains the crystal by up to 3.4%.", "Spin–orbit coupling takes the ground state's density of states at the Fermi level from 0.65 to 0.85 per eV per atom. So large a change may come from a sharp peak, and is then unreliable."]}}